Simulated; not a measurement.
{"material": "amorphous Al₀.₅In₀.₅O₁.₂₉N₀.₁₄ on GaN", "family": "amorphous insulators on GaN and silicon carbide", "design": {"channel": "GaN", "host": "Al", "guest": "In", "share": 0.5, "nitrogen": 0.1}, "what": "one periodic stack of amorphous Al₀.₅In₀.₅O₁.₂₉N₀.₁₄ and GaN(0001), with two interfaces", "formula": "Al26Ga120In26H18N128O75", "method": "Quenched from the melt with the learned potential PET-MAD, and partly relaxed in r²SCAN with the channel's inner planes held. The barriers use this stack's line-up, HSE06 edges for the channel, and dielectric-dependent PBE0 edges for the vibrating glass. The channel is two mirrored halves, whose backs are capped with hydrogen and face each other across a gap.", "check_against_measurements": {"summary": "Barriers for holes were compared with 18 photoemission values from three groups, mostly of simple oxides on GaN. A change of insulator within one group's values was 0.63 eV off, against 1.03 eV for predicting no change, but among the metal oxides alone it was hardly better than predicting no change. Barriers for electrons failed the same check (1.6 eV off, no better than no change), and oxynitrides, the interface's own dipole and the other properties are unchecked.", "properties": {"barrier for holes": {"bar": "missed, with an error in a change of 0.63 eV, where 0.5 was allowed and predicting no change gives 1.03", "least_change_taken_as_resolved": "0.65 eV"}}, "failed": {"barrier for electrons": "an error in a change of 1.63 eV, against a bar of 0.50 and 1.60 for predicting no change"}}, "caveats": ["By our own rule, a cell is partly crystallised if its cations' strongest Bragg peak is over half a perfect crystal's. Glassy ones have 0.15 to 0.4 of it, and some lie between.", "The hybrid's gaps of these glasses can miss those of real films by about 2 eV either way. Silica's is 9.9 eV against a measured 8.9 (Afanas'ev and Stesmans, 2000), and MgO's barriers on GaN are 2.3 eV for holes and 0.1 for electrons, against a measured 1.2 and 2.8 (Supardan and colleagues, 2019)."], "caution": "Some of these results are doubtful; see the notes after them.", "against_photoemission": "This very pair wasn't compared. In the check's Al₂O₃ on GaN, the insulator's conduction edge over the channel's valence edge is 0.13 eV above the median of 3 series of measurements (whose values span 0.8 eV), and the barrier for holes is within 0.1 eV of the median of 2 series of measurements (whose values span 0.8 eV). In the check's Al₀.₆₄Ti₀.₃₆O₁.₆₈ on GaN, the insulator's conduction edge over the channel's valence edge is 1.55 eV above one group's measured value, and the barrier for holes is 0.66 eV above one group's measured value. Nitrogen moves the valence edge, and this design may miss by another amount.", "quench_ps": 13.8, "partly_crystallised": false, "strongest_bragg_peak_of_the_cations": 0.278, "barriers_ev": {"electrons": -0.68, "holes": 0.94}, "r2scan_gap_at_one_k_point_ev": 1.037, "largest_force_left_ev_angstrom": 0.023, "structure_from_learned_potential": {"lattice_angstrom": [[9.567, 5.524, 0.0], [-9.567, 5.524, 0.0], [0.0, 0.0, 46.755]], "sites_fractional": [["Ga", 0.0045, 0.5015, 0.5994], ["Ga", 0.1728, 0.8345, 0.6005], ["Ga", 0.0045, 0.0045, 0.5989], ["Ga", 0.1681, 0.3364, 0.6029], ["Ga", 0.3423, 0.6709, 0.6008], ["Ga", 0.3373, 0.1698, 0.6021], ["Ga", 0.5018, 0.505, 0.5999], ["Ga", 0.6763, 0.8382, 0.5985], ["Ga", 0.5049, 0.0065, 0.5993], ["Ga", 0.6708, 0.3387, 0.5988], ["Ga", 0.8356, 0.67, 0.6002], ["Ga", 0.8383, 0.1705, 0.6009], ["N", 0.1743, 0.6693, 0.5871], ["N", 0.336, 0.0041, 0.5863], ["N", 0.1727, 0.1709, 0.5872], ["N", 0.3341, 0.5029, 0.5864], ["N", 0.5072, 0.8388, 0.5866], ["N", 0.5008, 0.3363, 0.5872], ["N", 0.6703, 0.6685, 0.5855], ["N", 0.8386, 0.0049, 0.5856], ["N", 0.6711, 0.1716, 0.5864], ["N", 0.8377, 0.5049, 0.586], ["N", 0.0053, 0.8341, 0.5867], ["N", 0.003, 0.3353, 0.5862], ["Ga", 0.168, 0.6671, 0.5449], ["Ga", 0.3333, 0.001, 0.5448], ["Ga", 0.1682, 0.1681, 0.5453], ["Ga", 0.3325, 0.4999, 0.545], ["Ga", 0.5006, 0.8337, 0.5447], ["Ga", 0.4993, 0.3333, 0.545], ["Ga", 0.6671, 0.6664, 0.5443], ["Ga", 0.8341, 0.0011, 0.5443], ["Ga", 0.6677, 0.1673, 0.5447], ["Ga", 0.8341, 0.5009, 0.5445], ["Ga", 0.0007, 0.8331, 0.5449], ["Ga", 0.0008, 0.3333, 0.545], ["N", 0.0, 0.5, 0.5309], ["N", 0.1667, 0.8333, 0.5309], ["N", 0.0, 0.0, 0.5309], ["N", 0.1667, 0.3333, 0.5309], ["N", 0.3333, 0.6667, 0.5309], ["N", 0.3333, 0.1667, 0.5309], ["N", 0.5, 0.5, 0.5309], ["N", 0.6667, 0.8333, 0.5309], ["N", 0.5, 0.0, 0.5309], ["N", 0.6667, 0.3333, 0.5309], ["N", 0.8333, 0.6667, 0.5309], ["N", 0.8333, 0.1667, 0.5309], ["Ga", 0.0, 0.5, 0.489], ["Ga", 0.1667, 0.8333, 0.489], ["Ga", 0.0, 0.0, 0.489], ["Ga", 0.1667, 0.3333, 0.489], ["Ga", 0.3333, 0.6667, 0.489], ["Ga", 0.3333, 0.1667, 0.489], ["Ga", 0.5, 0.5, 0.489], ["Ga", 0.6667, 0.8333, 0.489], ["Ga", 0.5, 0.0, 0.489], ["Ga", 0.6667, 0.3333, 0.489], ["Ga", 0.8333, 0.6667, 0.489], ["Ga", 0.8333, 0.1667, 0.489], ["N", 0.1667, 0.6667, 0.4753], ["N", 0.3333, 1.0, 0.4753], ["N", 0.1667, 0.1667, 0.4753], ["N", 0.3333, 0.5, 0.4753], ["N", 0.5, 0.8333, 0.4753], ["N", 0.5, 0.3333, 0.4753], ["N", 0.6667, 0.6667, 0.4753], ["N", 0.8333, 1.0, 0.4753], ["N", 0.6667, 0.1667, 0.4753], ["N", 0.8333, 0.5, 0.4753], ["N", 0.0, 0.8333, 0.4753], ["N", 1.0, 0.3333, 0.4753], ["Ga", 0.1667, 0.6667, 0.4335], ["Ga", 0.3333, 1.0, 0.4335], ["Ga", 0.1667, 0.1667, 0.4335], ["Ga", 0.3333, 0.5, 0.4335], ["Ga", 0.5, 0.8333, 0.4335], ["Ga", 0.5, 0.3333, 0.4335], ["Ga", 0.6667, 0.6667, 0.4335], ["Ga", 0.8333, 1.0, 0.4335], ["Ga", 0.6667, 0.1667, 0.4335], ["Ga", 0.8333, 0.5, 0.4335], ["Ga", 0.0, 0.8333, 0.4335], ["Ga", 1.0, 0.3333, 0.4335], ["N", 0.0, 0.5, 0.4198], ["N", 0.1667, 0.8333, 0.4198], ["N", 0.0, 0.0, 0.4198], ["N", 0.1667, 0.3333, 0.4198], ["N", 0.3333, 0.6667, 0.4198], ["N", 0.3333, 0.1667, 0.4198], ["N", 0.5, 0.5, 0.4198], ["N", 0.6667, 0.8333, 0.4198], ["N", 0.5, 0.0, 0.4198], ["N", 0.6667, 0.3333, 0.4198], ["N", 0.8333, 0.6667, 0.4198], ["N", 0.8333, 0.1667, 0.4198], ["Ga", 0.0, 0.5, 0.3779], ["Ga", 0.1667, 0.8333, 0.3779], ["Ga", 0.0, 0.0, 0.3779], ["Ga", 0.1667, 0.3333, 0.3779], ["Ga", 0.3333, 0.6667, 0.3779], ["Ga", 0.3333, 0.1667, 0.3779], ["Ga", 0.5, 0.5, 0.3779], ["Ga", 0.6667, 0.8333, 0.3779], ["Ga", 0.5, 0.0, 0.3779], ["Ga", 0.6667, 0.3333, 0.3779], ["Ga", 0.8333, 0.6667, 0.3779], ["Ga", 0.8333, 0.1667, 0.3779], ["N", 0.1667, 0.6667, 0.3642], ["N", 0.3333, 1.0, 0.3642], ["N", 0.1667, 0.1667, 0.3642], ["N", 0.3333, 0.5, 0.3642], ["N", 0.5, 0.8333, 0.3642], ["N", 0.5, 0.3333, 0.3642], ["N", 0.6667, 0.6667, 0.3642], ["N", 0.8333, 1.0, 0.3642], ["N", 0.6667, 0.1667, 0.3642], ["N", 0.8333, 0.5, 0.3642], ["N", 0.0, 0.8333, 0.3642], ["N", 1.0, 0.3333, 0.3642], ["H", 0.3333, 1.0, 0.3424], ["H", 0.1667, 0.1667, 0.3424], ["H", 0.3333, 0.5, 0.3424], ["H", 0.5, 0.8333, 0.3424], ["H", 0.6667, 0.6667, 0.3424], ["H", 0.6667, 0.1667, 0.3424], ["H", 0.8333, 0.5, 0.3424], ["H", 0.0, 0.8333, 0.3424], ["H", 1.0, 0.3333, 0.3424], ["Ga", 0.994, 0.492, 0.9989], ["Ga", 0.1581, 0.8256, 0.9976], ["Ga", 0.9905, 0.992, 0.0004], ["Ga", 0.1658, 0.3304, 0.9985], ["Ga", 0.3331, 0.6638, 0.9996], ["Ga", 0.3261, 0.1598, 0.0002], ["Ga", 0.5006, 0.4945, 0.0014], ["Ga", 0.666, 0.8291, 0.004], ["Ga", 0.4944, 0.9938, 0.0007], ["Ga", 0.665, 0.3274, 0.0015], ["Ga", 0.8309, 0.6589, 0.0004], ["Ga", 0.8276, 0.1592, 0.9995], ["N", 0.1625, 0.6599, 0.0124], ["N", 0.3262, 0.9935, 0.0131], ["N", 0.1608, 0.162, 0.0128], ["N", 0.3312, 0.4953, 0.0135], ["N", 0.496, 0.8282, 0.015], ["N", 0.4958, 0.3249, 0.0138], ["N", 0.665, 0.6604, 0.0146], ["N", 0.831, 0.9988, 0.0153], ["N", 0.6627, 0.1593, 0.014], ["N", 0.8313, 0.4919, 0.0146], ["N", 0.9962, 0.8295, 0.0138], ["N", 0.9974, 0.3265, 0.0124], ["Ga", 0.1661, 0.666, 0.0546], ["Ga", 0.3319, 0.9987, 0.0551], ["Ga", 0.1658, 0.1665, 0.055], ["Ga", 0.3327, 0.4996, 0.0553], ["Ga", 0.4988, 0.8326, 0.0561], ["Ga", 0.4995, 0.332, 0.0557], ["Ga", 0.6669, 0.6655, 0.056], ["Ga", 0.8339, 0.0009, 0.0563], ["Ga", 0.6665, 0.1654, 0.0556], ["Ga", 0.8338, 0.4992, 0.0558], ["Ga", 0.0001, 0.833, 0.0552], ["Ga", 0.9999, 0.3327, 0.0547], ["N", 0.0, 0.5, 0.0692], ["N", 0.1667, 0.8333, 0.0692], ["N", 0.0, 0.0, 0.0692], ["N", 0.1667, 0.3333, 0.0692], ["N", 0.3333, 0.6667, 0.0692], ["N", 0.3333, 0.1667, 0.0692], ["N", 0.5, 0.5, 0.0692], ["N", 0.6667, 0.8333, 0.0692], ["N", 0.5, 0.0, 0.0692], ["N", 0.6667, 0.3333, 0.0692], ["N", 0.8333, 0.6667, 0.0692], ["N", 0.8333, 0.1667, 0.0692], ["Ga", 0.0, 0.5, 0.1111], ["Ga", 0.1667, 0.8333, 0.1111], ["Ga", 0.0, 0.0, 0.1111], ["Ga", 0.1667, 0.3333, 0.1111], ["Ga", 0.3333, 0.6667, 0.1111], ["Ga", 0.3333, 0.1667, 0.1111], ["Ga", 0.5, 0.5, 0.1111], ["Ga", 0.6667, 0.8333, 0.1111], ["Ga", 0.5, 0.0, 0.1111], ["Ga", 0.6667, 0.3333, 0.1111], ["Ga", 0.8333, 0.6667, 0.1111], ["Ga", 0.8333, 0.1667, 0.1111], ["N", 0.1667, 0.6667, 0.1248], ["N", 0.3333, 1.0, 0.1248], ["N", 0.1667, 0.1667, 0.1248], ["N", 0.3333, 0.5, 0.1248], ["N", 0.5, 0.8333, 0.1248], ["N", 0.5, 0.3333, 0.1248], ["N", 0.6667, 0.6667, 0.1248], ["N", 0.8333, 1.0, 0.1248], ["N", 0.6667, 0.1667, 0.1248], ["N", 0.8333, 0.5, 0.1248], ["N", 0.0, 0.8333, 0.1248], ["N", 1.0, 0.3333, 0.1248], ["Ga", 0.1667, 0.6667, 0.1666], ["Ga", 0.3333, 1.0, 0.1666], ["Ga", 0.1667, 0.1667, 0.1666], ["Ga", 0.3333, 0.5, 0.1666], ["Ga", 0.5, 0.8333, 0.1666], ["Ga", 0.5, 0.3333, 0.1666], ["Ga", 0.6667, 0.6667, 0.1666], ["Ga", 0.8333, 1.0, 0.1666], ["Ga", 0.6667, 0.1667, 0.1666], ["Ga", 0.8333, 0.5, 0.1666], ["Ga", 0.0, 0.8333, 0.1666], ["Ga", 1.0, 0.3333, 0.1666], ["N", 0.0, 0.5, 0.1803], ["N", 0.1667, 0.8333, 0.1803], ["N", 0.0, 0.0, 0.1803], ["N", 0.1667, 0.3333, 0.1803], ["N", 0.3333, 0.6667, 0.1803], ["N", 0.3333, 0.1667, 0.1803], ["N", 0.5, 0.5, 0.1803], ["N", 0.6667, 0.8333, 0.1803], ["N", 0.5, 0.0, 0.1803], ["N", 0.6667, 0.3333, 0.1803], ["N", 0.8333, 0.6667, 0.1803], ["N", 0.8333, 0.1667, 0.1803], ["Ga", 0.0, 0.5, 0.2222], ["Ga", 0.1667, 0.8333, 0.2222], ["Ga", 0.0, 0.0, 0.2222], ["Ga", 0.1667, 0.3333, 0.2222], ["Ga", 0.3333, 0.6667, 0.2222], ["Ga", 0.3333, 0.1667, 0.2222], ["Ga", 0.5, 0.5, 0.2222], ["Ga", 0.6667, 0.8333, 0.2222], ["Ga", 0.5, 0.0, 0.2222], ["Ga", 0.6667, 0.3333, 0.2222], ["Ga", 0.8333, 0.6667, 0.2222], ["Ga", 0.8333, 0.1667, 0.2222], ["N", 0.1667, 0.6667, 0.2359], ["N", 0.3333, 1.0, 0.2359], ["N", 0.1667, 0.1667, 0.2359], ["N", 0.3333, 0.5, 0.2359], ["N", 0.5, 0.8333, 0.2359], ["N", 0.5, 0.3333, 0.2359], ["N", 0.6667, 0.6667, 0.2359], ["N", 0.8333, 1.0, 0.2359], ["N", 0.6667, 0.1667, 0.2359], ["N", 0.8333, 0.5, 0.2359], ["N", 0.0, 0.8333, 0.2359], ["N", 1.0, 0.3333, 0.2359], ["H", 0.3333, 1.0, 0.2577], ["H", 0.1667, 0.1667, 0.2577], ["H", 0.3333, 0.5, 0.2577], ["H", 0.5, 0.8333, 0.2577], ["H", 0.6667, 0.6667, 0.2577], ["H", 0.6667, 0.1667, 0.2577], ["H", 0.8333, 0.5, 0.2577], ["H", 0.0, 0.8333, 0.2577], ["H", 1.0, 0.3333, 0.2577], ["N", 0.0092, 0.7114, 0.8519], ["O", 0.852, 0.8383, 0.8151], ["O", 0.7657, 0.6161, 0.7134], ["O", 0.831, 0.6334, 0.9629], ["Al", 0.4341, 0.6666, 0.8395], ["Al", 0.61, 0.3546, 0.8732], ["Al", 0.9536, 0.7275, 0.9377], ["O", 0.5379, 0.4052, 0.9017], ["In", 0.1748, 0.0507, 0.763], ["In", 0.1647, 0.9917, 0.6605], ["Al", 0.4309, 0.3035, 0.7221], ["In", 0.541, 0.1991, 0.6641], ["Al", 0.8514, 0.8407, 0.6581], ["Al", 0.5175, 0.8417, 0.7524], ["Al", 0.0526, 0.8371, 0.7129], ["N", 0.1356, 0.8061, 0.9572], ["O", 0.4908, 0.189, 0.7105], ["In", 0.7696, 0.1939, 0.8433], ["N", 0.294, 0.7056, 0.8338], ["O", 0.4968, 0.4741, 0.7398], ["Al", 0.7929, 0.4008, 0.7797], ["O", 0.6945, 0.8251, 0.6383], ["O", 0.9337, 0.3958, 0.7972], ["Al", 0.8365, 0.5097, 0.6521], ["Al", 0.5045, 0.0606, 0.7748], ["In", 0.9666, 0.7302, 0.8071], ["In", 0.8152, 0.3149, 0.9367], ["O", 0.4926, 0.5385, 0.638], ["O", 0.4716, 0.9607, 0.9617], ["O", 0.9407, 0.2721, 0.8677], ["In", 0.7491, 0.2104, 0.7215], ["O", 0.8319, 0.0914, 0.8154], ["O", 0.4014, 0.5326, 0.9107], ["Al", 0.5171, 0.8383, 0.949], ["O", 0.9266, 0.0848, 0.9135], ["O", 0.2054, 0.8416, 0.6403], ["In", 0.1671, 0.6281, 0.9377], ["O", 0.5893, 0.0345, 0.8664], ["O", 0.4569, 0.2071, 0.859], ["O", 0.1297, 0.72, 0.787], ["In", 0.0237, 0.372, 0.6675], ["Al", 0.7888, 0.0849, 0.6716], ["In", 0.2457, 0.1375, 0.8674], ["O", 0.4569, 0.1261, 0.912], ["In", 0.7088, 0.8934, 0.797], ["Al", 0.3626, 0.8567, 0.6545], ["O", 0.9856, 0.5063, 0.6384], ["Al", 0.3016, 0.3641, 0.8167], ["O", 0.4663, 0.3686, 0.8111], ["O", 0.8144, 0.1478, 0.9589], ["O", 0.1546, 0.0144, 0.9063], ["O", 0.6272, 0.2476, 0.7831], ["O", 0.4886, 0.474, 0.9619], ["Al", 0.3585, 0.5017, 0.9471], ["O", 0.483, 0.3978, 0.6891], ["O", 0.2716, 0.95, 0.8612], ["O", 0.6726, 0.8316, 0.7528], ["O", 0.1914, 0.1955, 0.829], ["O", 0.3583, 0.6865, 0.7473], ["In", 0.2769, 0.8778, 0.8164], ["In", 0.2344, 0.6615, 0.711], ["Al", 0.5281, 0.2469, 0.8177], ["O", 0.9931, 0.978, 0.6376], ["In", 0.291, 0.4489, 0.7439], ["O", 0.8282, 0.6626, 0.6407], ["O", 0.3107, 0.1531, 0.9593], ["O", 0.1968, 0.345, 0.9575], ["O", 0.7884, 0.551, 0.7917], ["O", 0.6794, 0.363, 0.6384], ["O", 0.3897, 0.7197, 0.6417], ["O", 0.8419, 0.1707, 0.6393], ["O", 0.6582, 0.3079, 0.9621], ["O", 0.5277, 0.9161, 0.7874], ["Al", 0.5934, 0.5691, 0.7086], ["O", 0.4938, 0.0111, 0.6388], ["N", 0.8312, 0.7224, 0.9075], ["In", 0.1939, 0.7186, 0.8724], ["O", 0.8517, 0.4463, 0.6856], ["O", 0.6483, 0.1072, 0.6841], ["N", 0.2084, 0.4664, 0.7016], ["O", 0.9947, 0.9049, 0.7401], ["O", 0.0498, 0.6775, 0.7197], ["Al", 0.8064, 0.9929, 0.9422], ["In", 0.8517, 0.968, 0.7288], ["In", 0.3059, 0.9699, 0.9366], ["O", 0.3818, 0.859, 0.8989], ["In", 0.1615, 0.5622, 0.7999], ["O", 0.2662, 0.2336, 0.7381], ["O", 0.7547, 0.3609, 0.8968], ["O", 0.672, 0.5348, 0.859], ["In", 0.9781, 0.2407, 0.783], ["N", 0.1564, 0.332, 0.6423], ["O", 0.1766, 0.5427, 0.8952], ["Al", 0.439, 0.0437, 0.8782], ["O", 0.339, 0.011, 0.7558], ["O", 0.1276, 0.9473, 0.8071], ["O", 0.6871, 0.3238, 0.8391], ["In", 0.8721, 0.5631, 0.8807], ["O", 0.5455, 0.744, 0.8696], ["O", 0.3453, 0.1658, 0.6433], ["Al", 0.5355, 0.699, 0.6539], ["O", 0.9604, 0.9949, 0.9612], ["Al", 0.0212, 0.0243, 0.8187], ["In", 0.3266, 0.4149, 0.6681], ["In", 0.9812, 0.8588, 0.8788], ["O", 0.3368, 0.4804, 0.8484], ["O", 0.8358, 0.1287, 0.7508], ["O", 0.0239, 0.0832, 0.7832], ["In", 0.125, 0.1468, 0.9359], ["O", 0.9111, 0.2113, 0.6962], ["O", 0.5416, 0.0061, 0.7379], ["O", 0.6705, 0.8541, 0.9654], ["O", 0.6381, 0.9103, 0.919], ["O", 0.2231, 0.9778, 0.7041], ["Al", 0.2666, 0.4567, 0.8847], ["O", 0.3643, 0.8595, 0.6925], ["O", 0.1788, 0.271, 0.8907], ["In", 0.617, 0.6243, 0.8967], ["O", 0.5437, 0.6731, 0.6899], ["N", 0.358, 0.6628, 0.9583], ["O", 0.0375, 0.6696, 0.9109], ["Al", 0.9941, 0.1641, 0.8806], ["O", 0.4316, 0.0721, 0.8089], ["O", 0.9937, 0.0295, 0.8582], ["O", 0.9907, 0.467, 0.9587], ["O", 0.977, 0.8369, 0.6811], ["O", 0.8199, 0.4054, 0.7424], ["O", 0.8051, 0.9408, 0.6848], ["Al", 0.5488, 0.8851, 0.8872], ["In", 0.6454, 0.5713, 0.8159], ["Al", 0.8688, 0.5404, 0.7165], ["O", 0.548, 0.6851, 0.8115], ["In", 0.5014, 0.3076, 0.9393], ["Al", 0.3898, 0.0039, 0.7185], ["N", 0.209, 0.4069, 0.7876]]}, "structure_after_r2scan": {"lattice_angstrom": [[9.567, 5.524, 0.0], [-9.567, 5.524, 0.0], [0.0, 0.0, 46.755]], "sites_fractional": [["Ga", 0.0039, 0.5022, 0.5994], ["Ga", 0.1723, 0.8356, 0.6003], ["Ga", 0.0036, 0.0049, 0.5987], ["Ga", 0.1675, 0.3373, 0.6029], ["Ga", 0.3414, 0.6717, 0.6006], ["Ga", 0.337, 0.1705, 0.6018], ["Ga", 0.5015, 0.5062, 0.5998], ["Ga", 0.6759, 0.8388, 0.5983], ["Ga", 0.5045, 0.0071, 0.5993], ["Ga", 0.6705, 0.3396, 0.5988], ["Ga", 0.8354, 0.6709, 0.6002], ["Ga", 0.8376, 0.1708, 0.6007], ["N", 0.1737, 0.6701, 0.5872], ["N", 0.3359, 0.0048, 0.5862], ["N", 0.1722, 0.1717, 0.5872], ["N", 0.3339, 0.504, 0.5864], ["N", 0.5069, 0.8394, 0.5866], ["N", 0.5009, 0.3375, 0.5872], ["N", 0.6704, 0.6694, 0.5855], ["N", 0.838, 0.0055, 0.5855], ["N", 0.6706, 0.1723, 0.5864], ["N", 0.8375, 0.5058, 0.5859], ["N", 0.005, 0.8349, 0.5866], ["N", 0.0024, 0.336, 0.5863], ["Ga", 0.1679, 0.6671, 0.5449], ["Ga", 0.3333, 0.001, 0.5447], ["Ga", 0.1682, 0.1683, 0.5453], ["Ga", 0.3324, 0.5001, 0.545], ["Ga", 0.5006, 0.8339, 0.5446], ["Ga", 0.4993, 0.3335, 0.545], ["Ga", 0.6672, 0.6665, 0.5443], ["Ga", 0.834, 0.0012, 0.5442], ["Ga", 0.6676, 0.1673, 0.5447], ["Ga", 0.8341, 0.5011, 0.5445], ["Ga", 0.0007, 0.8331, 0.5448], ["Ga", 0.0008, 0.3334, 0.545], ["N", 0.0, 0.5, 0.5309], ["N", 0.1667, 0.8333, 0.5309], ["N", 0.0, 0.0, 0.5309], ["N", 0.1667, 0.3333, 0.5309], ["N", 0.3333, 0.6667, 0.5309], ["N", 0.3333, 0.1667, 0.5309], ["N", 0.5, 0.5, 0.5309], ["N", 0.6667, 0.8333, 0.5309], ["N", 0.5, 0.0, 0.5309], ["N", 0.6667, 0.3333, 0.5309], ["N", 0.8333, 0.6667, 0.5309], ["N", 0.8333, 0.1667, 0.5309], ["Ga", 0.0, 0.5, 0.489], ["Ga", 0.1667, 0.8333, 0.489], ["Ga", 0.0, 0.0, 0.489], ["Ga", 0.1667, 0.3333, 0.489], ["Ga", 0.3333, 0.6667, 0.489], ["Ga", 0.3333, 0.1667, 0.489], ["Ga", 0.5, 0.5, 0.489], ["Ga", 0.6667, 0.8333, 0.489], ["Ga", 0.5, 0.0, 0.489], ["Ga", 0.6667, 0.3333, 0.489], ["Ga", 0.8333, 0.6667, 0.489], ["Ga", 0.8333, 0.1667, 0.489], ["N", 0.1667, 0.6667, 0.4753], ["N", 0.3333, 1.0, 0.4753], ["N", 0.1667, 0.1667, 0.4753], ["N", 0.3333, 0.5, 0.4753], ["N", 0.5, 0.8333, 0.4753], ["N", 0.5, 0.3333, 0.4753], ["N", 0.6667, 0.6667, 0.4753], ["N", 0.8333, 1.0, 0.4753], ["N", 0.6667, 0.1667, 0.4753], ["N", 0.8333, 0.5, 0.4753], ["N", 0.0, 0.8333, 0.4753], ["N", 1.0, 0.3333, 0.4753], ["Ga", 0.1667, 0.6667, 0.4335], ["Ga", 0.3333, 1.0, 0.4335], ["Ga", 0.1667, 0.1667, 0.4335], ["Ga", 0.3333, 0.5, 0.4335], ["Ga", 0.5, 0.8333, 0.4335], ["Ga", 0.5, 0.3333, 0.4335], ["Ga", 0.6667, 0.6667, 0.4335], ["Ga", 0.8333, 1.0, 0.4335], ["Ga", 0.6667, 0.1667, 0.4335], ["Ga", 0.8333, 0.5, 0.4335], ["Ga", 0.0, 0.8333, 0.4335], ["Ga", 1.0, 0.3333, 0.4335], ["N", 0.0, 0.5, 0.4198], ["N", 0.1667, 0.8333, 0.4198], ["N", 0.0, 0.0, 0.4198], ["N", 0.1667, 0.3333, 0.4198], ["N", 0.3333, 0.6667, 0.4198], ["N", 0.3333, 0.1667, 0.4198], ["N", 0.5, 0.5, 0.4198], ["N", 0.6667, 0.8333, 0.4198], ["N", 0.5, 0.0, 0.4198], ["N", 0.6667, 0.3333, 0.4198], ["N", 0.8333, 0.6667, 0.4198], ["N", 0.8333, 0.1667, 0.4198], ["Ga", 0.0, 0.5, 0.3779], ["Ga", 0.1667, 0.8333, 0.3779], ["Ga", 0.0, 0.0, 0.3779], ["Ga", 0.1667, 0.3333, 0.3779], ["Ga", 0.3333, 0.6667, 0.3779], ["Ga", 0.3333, 0.1667, 0.3779], ["Ga", 0.5, 0.5, 0.3779], ["Ga", 0.6667, 0.8333, 0.3779], ["Ga", 0.5, 0.0, 0.3779], ["Ga", 0.6667, 0.3333, 0.3779], ["Ga", 0.8333, 0.6667, 0.3779], ["Ga", 0.8333, 0.1667, 0.3779], ["N", 0.1667, 0.6667, 0.3642], ["N", 0.3333, 1.0, 0.3642], ["N", 0.1667, 0.1667, 0.3642], ["N", 0.3333, 0.5, 0.3642], ["N", 0.5, 0.8333, 0.3642], ["N", 0.5, 0.3333, 0.3642], ["N", 0.6667, 0.6667, 0.3642], ["N", 0.8333, 1.0, 0.3642], ["N", 0.6667, 0.1667, 0.3642], ["N", 0.8333, 0.5, 0.3642], ["N", 0.0, 0.8333, 0.3642], ["N", 1.0, 0.3333, 0.3642], ["H", 0.3333, 1.0, 0.3424], ["H", 0.1667, 0.1667, 0.3424], ["H", 0.3333, 0.5, 0.3424], ["H", 0.5, 0.8333, 0.3424], ["H", 0.6667, 0.6667, 0.3424], ["H", 0.6667, 0.1667, 0.3424], ["H", 0.8333, 0.5, 0.3424], ["H", 0.0, 0.8333, 0.3424], ["H", 1.0, 0.3333, 0.3424], ["Ga", 0.9941, 0.4935, 0.9988], ["Ga", 0.1575, 0.8277, 0.9975], ["Ga", 0.9905, 0.9942, 0.0003], ["Ga", 0.1658, 0.3324, 0.9985], ["Ga", 0.3329, 0.6659, 0.9996], ["Ga", 0.3262, 0.162, 0.0001], ["Ga", 0.5005, 0.4966, 0.0011], ["Ga", 0.6663, 0.8312, 0.0038], ["Ga", 0.4942, 0.9959, 0.0008], ["Ga", 0.6651, 0.3291, 0.0012], ["Ga", 0.8306, 0.6604, 0.0002], ["Ga", 0.8277, 0.1614, 0.9993], ["N", 0.1624, 0.662, 0.0123], ["N", 0.3261, 0.9954, 0.0131], ["N", 0.1609, 0.164, 0.0127], ["N", 0.3313, 0.4972, 0.0134], ["N", 0.4963, 0.8303, 0.0149], ["N", 0.4961, 0.3272, 0.0136], ["N", 0.6649, 0.6624, 0.0144], ["N", 0.831, 0.0007, 0.0153], ["N", 0.6628, 0.1612, 0.0139], ["N", 0.8314, 0.4935, 0.0144], ["N", 0.9958, 0.8312, 0.0138], ["N", 0.9976, 0.3282, 0.0124], ["Ga", 0.1659, 0.6662, 0.0546], ["Ga", 0.3318, 0.9989, 0.0551], ["Ga", 0.1657, 0.1666, 0.0551], ["Ga", 0.3327, 0.4998, 0.0553], ["Ga", 0.4989, 0.8329, 0.0561], ["Ga", 0.4996, 0.3323, 0.0556], ["Ga", 0.6669, 0.6658, 0.056], ["Ga", 0.8339, 0.0012, 0.0562], ["Ga", 0.6665, 0.1657, 0.0555], ["Ga", 0.8337, 0.4994, 0.0557], ["Ga", 1.0, 0.8332, 0.0552], ["Ga", 0.9999, 0.3328, 0.0548], ["N", 0.0, 0.5, 0.0692], ["N", 0.1667, 0.8333, 0.0692], ["N", 0.0, 0.0, 0.0692], ["N", 0.1667, 0.3333, 0.0692], ["N", 0.3333, 0.6667, 0.0692], ["N", 0.3333, 0.1667, 0.0692], ["N", 0.5, 0.5, 0.0692], ["N", 0.6667, 0.8333, 0.0692], ["N", 0.5, 0.0, 0.0692], ["N", 0.6667, 0.3333, 0.0692], ["N", 0.8333, 0.6667, 0.0692], ["N", 0.8333, 0.1667, 0.0692], ["Ga", 0.0, 0.5, 0.1111], ["Ga", 0.1667, 0.8333, 0.1111], ["Ga", 0.0, 0.0, 0.1111], ["Ga", 0.1667, 0.3333, 0.1111], ["Ga", 0.3333, 0.6667, 0.1111], ["Ga", 0.3333, 0.1667, 0.1111], ["Ga", 0.5, 0.5, 0.1111], ["Ga", 0.6667, 0.8333, 0.1111], ["Ga", 0.5, 0.0, 0.1111], ["Ga", 0.6667, 0.3333, 0.1111], ["Ga", 0.8333, 0.6667, 0.1111], ["Ga", 0.8333, 0.1667, 0.1111], ["N", 0.1667, 0.6667, 0.1248], ["N", 0.3333, 1.0, 0.1248], ["N", 0.1667, 0.1667, 0.1248], ["N", 0.3333, 0.5, 0.1248], ["N", 0.5, 0.8333, 0.1248], ["N", 0.5, 0.3333, 0.1248], ["N", 0.6667, 0.6667, 0.1248], ["N", 0.8333, 1.0, 0.1248], ["N", 0.6667, 0.1667, 0.1248], ["N", 0.8333, 0.5, 0.1248], ["N", 0.0, 0.8333, 0.1248], ["N", 1.0, 0.3333, 0.1248], ["Ga", 0.1667, 0.6667, 0.1666], ["Ga", 0.3333, 1.0, 0.1666], ["Ga", 0.1667, 0.1667, 0.1666], ["Ga", 0.3333, 0.5, 0.1666], ["Ga", 0.5, 0.8333, 0.1666], ["Ga", 0.5, 0.3333, 0.1666], ["Ga", 0.6667, 0.6667, 0.1666], ["Ga", 0.8333, 1.0, 0.1666], ["Ga", 0.6667, 0.1667, 0.1666], ["Ga", 0.8333, 0.5, 0.1666], ["Ga", 0.0, 0.8333, 0.1666], ["Ga", 1.0, 0.3333, 0.1666], ["N", 0.0, 0.5, 0.1803], ["N", 0.1667, 0.8333, 0.1803], ["N", 0.0, 0.0, 0.1803], ["N", 0.1667, 0.3333, 0.1803], ["N", 0.3333, 0.6667, 0.1803], ["N", 0.3333, 0.1667, 0.1803], ["N", 0.5, 0.5, 0.1803], ["N", 0.6667, 0.8333, 0.1803], ["N", 0.5, 0.0, 0.1803], ["N", 0.6667, 0.3333, 0.1803], ["N", 0.8333, 0.6667, 0.1803], ["N", 0.8333, 0.1667, 0.1803], ["Ga", 0.0, 0.5, 0.2222], ["Ga", 0.1667, 0.8333, 0.2222], ["Ga", 0.0, 0.0, 0.2222], ["Ga", 0.1667, 0.3333, 0.2222], ["Ga", 0.3333, 0.6667, 0.2222], ["Ga", 0.3333, 0.1667, 0.2222], ["Ga", 0.5, 0.5, 0.2222], ["Ga", 0.6667, 0.8333, 0.2222], ["Ga", 0.5, 0.0, 0.2222], ["Ga", 0.6667, 0.3333, 0.2222], ["Ga", 0.8333, 0.6667, 0.2222], ["Ga", 0.8333, 0.1667, 0.2222], ["N", 0.1667, 0.6667, 0.2359], ["N", 0.3333, 1.0, 0.2359], ["N", 0.1667, 0.1667, 0.2359], ["N", 0.3333, 0.5, 0.2359], ["N", 0.5, 0.8333, 0.2359], ["N", 0.5, 0.3333, 0.2359], ["N", 0.6667, 0.6667, 0.2359], ["N", 0.8333, 1.0, 0.2359], ["N", 0.6667, 0.1667, 0.2359], ["N", 0.8333, 0.5, 0.2359], ["N", 0.0, 0.8333, 0.2359], ["N", 1.0, 0.3333, 0.2359], ["H", 0.3333, 1.0, 0.2577], ["H", 0.1667, 0.1667, 0.2577], ["H", 0.3333, 0.5, 0.2577], ["H", 0.5, 0.8333, 0.2577], ["H", 0.6667, 0.6667, 0.2577], ["H", 0.6667, 0.1667, 0.2577], ["H", 0.8333, 0.5, 0.2577], ["H", 0.0, 0.8333, 0.2577], ["H", 1.0, 0.3333, 0.2577], ["N", 0.0057, 0.7173, 0.8521], ["O", 0.8493, 0.8458, 0.8152], ["O", 0.762, 0.62, 0.7127], ["O", 0.8286, 0.6359, 0.9627], ["Al", 0.432, 0.6751, 0.8393], ["Al", 0.6074, 0.3624, 0.8731], ["Al", 0.9516, 0.7309, 0.9377], ["O", 0.5373, 0.4128, 0.9018], ["In", 0.1715, 0.0576, 0.7633], ["In", 0.1639, 0.9956, 0.6603], ["Al", 0.4279, 0.3076, 0.722], ["In", 0.5391, 0.2013, 0.664], ["Al", 0.8506, 0.8439, 0.6582], ["Al", 0.5154, 0.8504, 0.7527], ["Al", 0.0517, 0.8447, 0.713], ["N", 0.1345, 0.8103, 0.957], ["O", 0.49, 0.1948, 0.7104], ["In", 0.7664, 0.2026, 0.844], ["N", 0.2927, 0.7148, 0.8333], ["O", 0.4941, 0.4785, 0.7396], ["Al", 0.7925, 0.4103, 0.7797], ["O", 0.6942, 0.8271, 0.6382], ["O", 0.9348, 0.4079, 0.797], ["Al", 0.8353, 0.5114, 0.6522], ["Al", 0.5035, 0.0706, 0.7748], ["In", 0.9653, 0.7374, 0.8074], ["In", 0.8155, 0.3195, 0.9361], ["O", 0.4915, 0.5425, 0.6377], ["O", 0.4703, 0.9644, 0.9616], ["O", 0.9364, 0.2778, 0.8686], ["In", 0.7505, 0.2205, 0.7211], ["O", 0.8278, 0.1015, 0.8156], ["O", 0.399, 0.538, 0.9105], ["Al", 0.5165, 0.8427, 0.9492], ["O", 0.9247, 0.0866, 0.9133], ["O", 0.2047, 0.8446, 0.6402], ["In", 0.1662, 0.6344, 0.9376], ["O", 0.5858, 0.0411, 0.8664], ["O", 0.4554, 0.215, 0.8589], ["O", 0.1285, 0.7298, 0.7866], ["In", 0.0225, 0.3732, 0.6674], ["Al", 0.7864, 0.0865, 0.6715], ["In", 0.2443, 0.1458, 0.867], ["O", 0.455, 0.1321, 0.9118], ["In", 0.7072, 0.9032, 0.7973], ["Al", 0.3611, 0.8594, 0.6546], ["O", 0.9834, 0.5068, 0.6384], ["Al", 0.3001, 0.3729, 0.8165], ["O", 0.4655, 0.3785, 0.8111], ["O", 0.8137, 0.1516, 0.9587], ["O", 0.1552, 0.0223, 0.9062], ["O", 0.6268, 0.2571, 0.7832], ["O", 0.4882, 0.4789, 0.9616], ["Al", 0.3576, 0.5058, 0.9469], ["O", 0.4799, 0.4012, 0.689], ["O", 0.2691, 0.9585, 0.8607], ["O", 0.6722, 0.8435, 0.7531], ["O", 0.1896, 0.2041, 0.8287], ["O", 0.3559, 0.6948, 0.7477], ["In", 0.2766, 0.8872, 0.8159], ["In", 0.2323, 0.6674, 0.7112], ["Al", 0.5275, 0.257, 0.8175], ["O", 0.9917, 0.9798, 0.6374], ["In", 0.2881, 0.4536, 0.7438], ["O", 0.8281, 0.6646, 0.6406], ["O", 0.311, 0.1576, 0.9593], ["O", 0.1968, 0.349, 0.9574], ["O", 0.787, 0.5602, 0.7916], ["O", 0.6791, 0.3646, 0.6384], ["O", 0.3882, 0.7227, 0.6415], ["O", 0.8407, 0.171, 0.6392], ["O", 0.6586, 0.3113, 0.9618], ["O", 0.5251, 0.9256, 0.7877], ["Al", 0.5897, 0.5722, 0.7084], ["O", 0.493, 0.0132, 0.6388], ["N", 0.8294, 0.729, 0.9076], ["In", 0.1908, 0.7247, 0.8717], ["O", 0.8494, 0.449, 0.6859], ["O", 0.6486, 0.113, 0.6842], ["N", 0.2048, 0.4713, 0.7017], ["O", 0.9933, 0.9137, 0.7398], ["O", 0.0477, 0.6844, 0.7196], ["Al", 0.8056, 0.997, 0.9422], ["In", 0.8516, 0.9798, 0.7289], ["In", 0.3049, 0.9753, 0.9366], ["O", 0.378, 0.8656, 0.8985], ["In", 0.1638, 0.5736, 0.7988], ["O", 0.2629, 0.2384, 0.7379], ["O", 0.7517, 0.3658, 0.8964], ["O", 0.6685, 0.5428, 0.859], ["In", 0.9764, 0.25, 0.7834], ["N", 0.1571, 0.3365, 0.6423], ["O", 0.1755, 0.5502, 0.8949], ["Al", 0.4355, 0.0505, 0.8781], ["O", 0.337, 0.019, 0.756], ["O", 0.125, 0.9549, 0.8071], ["O", 0.6859, 0.3334, 0.839], ["In", 0.8683, 0.5696, 0.881], ["O", 0.5433, 0.7516, 0.8695], ["O", 0.3451, 0.1674, 0.6429], ["Al", 0.5343, 0.7026, 0.6537], ["O", 0.9603, 0.9997, 0.9612], ["Al", 0.0195, 0.0316, 0.8186], ["In", 0.3257, 0.4221, 0.6683], ["In", 0.9811, 0.8671, 0.8792], ["O", 0.3342, 0.4885, 0.8482], ["O", 0.8359, 0.1405, 0.7509], ["O", 0.0189, 0.0898, 0.7832], ["In", 0.1245, 0.1515, 0.9359], ["O", 0.9101, 0.2117, 0.6961], ["O", 0.5395, 0.0138, 0.738], ["O", 0.6701, 0.8577, 0.9652], ["O", 0.6354, 0.9152, 0.919], ["O", 0.2225, 0.9843, 0.704], ["Al", 0.2645, 0.4634, 0.8845], ["O", 0.363, 0.8652, 0.6926], ["O", 0.1766, 0.2778, 0.8905], ["In", 0.6149, 0.6319, 0.8967], ["O", 0.5371, 0.674, 0.6897], ["N", 0.3572, 0.667, 0.9581], ["O", 0.0336, 0.6724, 0.911], ["Al", 0.9915, 0.1696, 0.8808], ["O", 0.429, 0.083, 0.8086], ["O", 0.9923, 0.0368, 0.8581], ["O", 0.991, 0.4705, 0.9586], ["O", 0.9769, 0.841, 0.6809], ["O", 0.8192, 0.414, 0.7424], ["O", 0.8016, 0.942, 0.685], ["Al", 0.5454, 0.8916, 0.8873], ["In", 0.6449, 0.5823, 0.8159], ["Al", 0.8673, 0.5473, 0.7164], ["O", 0.5454, 0.6942, 0.8113], ["In", 0.502, 0.3132, 0.9392], ["Al", 0.3881, 0.0102, 0.7187], ["N", 0.2075, 0.4148, 0.7874]]}, "definitions": "The barrier for holes is the channel's valence edge less the insulator's, and that for electrons is the insulator's conduction edge less the channel's. By our own rule, the glass's valence edge passes over one filled level for every 20 anions, which in oxides usually puts it 0.2 to 0.7 eV under the highest, and with nitrogen can put it further. Its conduction edge passes over up to as many empty levels that are spread over fewer than ten atoms.", "notes_on_the_results": {"known_limit": "Against 12 measured cases on GaN and SiC, ten of this method's conduction edges were within about 0.8 eV, as often high as low. MgO's was about 3 eV too low, and that of an oxide of Al and Ti 1.5 eV too high. So a change in the barrier for electrons between insulators was no better than predicting none. "}, "run_times": ["r²SCAN and HSE06 on the channel's crystal (4 atoms): 11 s on 16 vCPUs (Intel Xeon).", "melt, quench and vibrations of the glass with PET-MAD, 6 runs (121 atoms): 1,070 to 2,894 s each on 4 vCPUs (AMD EPYC, Intel Xeon).", "r²SCAN relaxation of the glass in the DFT code, 6 runs (121 atoms): 257 to 461 s each on 16 vCPUs (Intel Xeon).", "levels of the glass in the DFT code, once with HSE06 and twice with dielectric-dependent PBE0, 6 runs (121 atoms): 355 to 848 s each on 16 vCPUs (Intel Xeon).", "melt and quench of the insulator on the channel with PET-MAD, 10 runs (303 atoms): 591 to 1,480 s each on 16 vCPUs (AMD EPYC, Intel Xeon).", "r²SCAN relaxation of the stack in the DFT code, 10 runs (393 atoms): 342 to 1,116 s each on 16 vCPUs (Intel Xeon)."]}